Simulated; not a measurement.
{"formula": "Mn3Rh", "space_group": "Immm", "property": "electric field gradients and quadrupole couplings", "method": {"name": "r²SCAN", "program": "dft", "known_error": "In our tests on 74 crystals, none a known magnet or with a U, 83 quadrupole couplings lay typically 10% from the measured ones, but small ones can be far off, and in four salts with nearly degenerate d orbitals Fe's Mössbauer splittings were mostly 1.6 to 3 times too large."}, "notes": ["The gradients are for atoms at rest. Vzz is the tensor's principal value of largest size. A coupling is the size of eQVzz/h, for the isotope's tabulated quadrupole moment Q (Stone, IAEA, INDC(NDS)-0833, 2021). A site's number counts its element's sites in the structure's order.", "The gradients are those of the magnetic state, whose order, uneven filling of the orbitals or slight distortion can give a site a gradient or an asymmetry that the structure's symmetry forbids. Where it makes a site's atoms differ, the largest is given. An NQR line leaves out the hyperfine field of that order, which would split it.", "The remaining notes are on the crystal's structure and ground state.", "r²SCAN can give a metal moments that are too large, or that the real one lacks, and can choose the wrong order.", "r²SCAN's large moments on Mn made several metals' volumes over 5% too large in our tests."], "caution": "Some of these results are doubtful; see the notes after them.", "values": {"sites": {"Mn1": {"Vzz_1e21_V_per_m2": 3.22, "asymmetry": 0.04, "Vzz_axis": "along c", "isotope": "55Mn", "quadrupole_coupling_size_MHz": 25.7, "highest_NQR_line_MHz": 7.71}, "Mn2": {"Vzz_1e21_V_per_m2": -0.94, "asymmetry": 0.24, "Vzz_axis": "along c", "isotope": "55Mn", "quadrupole_coupling_size_MHz": 7.5, "highest_NQR_line_MHz": 2.22}, "Rh": {"Vzz_1e21_V_per_m2": -1.01, "asymmetry": 0.48}}}, "structure": {"cell": {"a": 3.668, "b": 3.921, "c": 7.801}, "sites": [["Mn", "2a", 0, 0, 0], ["Mn", "4j", 0.5, 0, 0.2442], ["Rh", "2c", 0.5, 0.5, 0]], "relaxed_in": "r²SCAN", "starting_structure": "a calculated one from the Alexandria database"}, "ground_state": {"method": "r²SCAN", "program": "dft", "energy_above_hull_meV_per_atom": 17, "magnetic_order": "antiferromagnetic"}, "notes_on_the_results": {"notes": ["By Löwdin's projections, Mn1's d orbitals hold 5.59 electrons, and dxy + dx²−y² − (dxz + dyz)/2 − dz² is +0.02, with z along the axis of Vzz; Mn2's d orbitals hold 5.54 electrons, and dxy + dx²−y² − (dxz + dyz)/2 − dz² is 0.00, with z along the axis of Vzz. These counts move charge from anions to cations, so they compare only between sites with like neighbours, and to about 0.03 electron. A positive imbalance makes Vzz more positive, but uneven p orbitals, which aren't counted, often outweigh it.", "At Rh, a coarser mesh of k-points may change the gradient by up to a quarter, or by 0.04 × 10²¹ V/m² where it is small.", "The remaining notes are on the crystal's structure and ground state.", "The crystal's relaxation began in space group I4/mmm with 4 atoms in the primitive cell, and didn't keep that symmetry.", "The crystal lies 17 meV per atom above another structure of this formula, a measured one (COD 1523211) in space group Pm-3m."]}, "run_times": {"this_property": ["r²SCAN single point with electric field gradients, 2 runs (8 atoms, spin-polarised): 62 s (1,680 k-points) and 2.2 min (3,360 k-points) on 16 vCPUs (Intel Xeon).", "r²SCAN single point (8 atoms, 800 k-points, spin-polarised): 54 s on 16 vCPUs (Intel Xeon).", "Together these used 67 vCPU-minutes."]}}